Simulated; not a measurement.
{"formula": "BiSb3S6", "space_group": "P2_1/m", "property": "orbital make-up of the electronic states", "method": {"name": "r²SCAN+rVV10, with Löwdin's projections of the states", "program": "our DFT code", "known_error": "In our tests on 61 crystals, our DFT code and VASP agreed within 0.05 eV on a centre and 1 point on a share nine times in ten, but another choice of orbitals often changes a share by 10 to 60% of itself, and typically moves a centre by 0.1 eV, or by 0.3 for an early metal's d and 0.7 for a metal's p."}, "notes": ["Our DFT code projects the states on free atoms' orbitals, made orthogonal by Löwdin's method, and our own script averages over energy, so counts and shares are approximate.", "A shell's centre is the mean energy of the middle 80% of its filled states, over all its element's atoms, and its marks are the means around their 10% and 90% points. Its count includes its share of the bonds, so a formally empty shell has one too.", "Energies are from the valence-band top, and states are counted down to −17 eV. A shell may have gaps between its marks, so its centre is a mean and needn't be a level. Weight in a distant band can pull a mark far out, and the centre too.", "The shares of the highest filled and the lowest empty state are means over any states that are degenerate with them. Those within 0.3 eV can differ, since a flatter band nearby can outweigh that state.", "The rest of the states lies in shells that aren't named, such as most elements' outer s, or in no orbital, as between the atoms.", "These states are calculated without spin–orbit coupling, which would split Bi 6p and Sb 5p.", "The remaining notes are on the crystal's structure and ground state.", "Without spin–orbit coupling, a narrow gap in r²SCAN+rVV10 of a compound of Sb, Te, Hg or Tl can be too wide as well as too narrow.", "With spin–orbit coupling a gap in r²SCAN+rVV10 is usually too narrow, so it needn't be nearer the real one than the gap without."], "values": {"filled_shells": {"Bi 6s": {"electrons_per_atom": 2.0, "centre_eV": -10.18, "lower_mark_eV": -13.7, "upper_mark_eV": -3.4}, "Bi 6p": {"electrons_per_atom": 2.1, "centre_eV": null, "lower_mark_eV": null, "upper_mark_eV": -1.9}, "Sb 5s": {"electrons_per_atom": 1.9, "centre_eV": -8.3, "lower_mark_eV": -13.7, "upper_mark_eV": -1.3}, "Sb 5p": {"electrons_per_atom": 2.4, "centre_eV": null, "lower_mark_eV": null, "upper_mark_eV": -1.6}, "S 3p": {"electrons_per_atom": 4.6, "centre_eV": -2.71, "lower_mark_eV": -6.1, "upper_mark_eV": -0.8}}, "shares_within_0.3_eV_of_the_valence_band_top_percent": {"S 3p": 72, "Sb 5s": 16, "Sb 5p": 9, "the rest": 2}, "shares_within_0.3_eV_of_the_conduction_band_bottom_percent": {"Sb 5p": 49, "S 3p": 19, "Sb 5s": 7, "Bi 6p": 6, "the rest": 19}, "shares_of_the_highest_filled_state_percent": {"S 3p": 72, "Sb 5s": 14, "Sb 5p": 11, "the rest": 2}, "shares_of_the_lowest_empty_state_percent": {"Sb 5p": 44, "S 3p": 20, "Bi 6p": 9, "Sb 5s": 8, "the rest": 19}}, "structure": {"cell": {"a": 11.315, "b": 3.868, "c": 11.591, "beta": 100.22}, "sites": [["Bi", "2e", 0.1803, 0.25, 0.0144], ["Sb", "2e", 0.3419, 0.25, 0.4113], ["Sb", "2e", 0.5783, 0.25, 0.1589], ["Sb", "2e", 0.9665, 0.25, 0.6916], ["S", "2e", 0.1245, 0.25, 0.4525], ["S", "2e", 0.2714, 0.25, 0.7945], ["S", "2e", 0.62, 0.25, 0.4437], ["S", "2e", 0.6158, 0.25, 0.9572], ["S", "2e", 0.7844, 0.25, 0.775], ["S", "2e", 0.9592, 0.25, 0.1152]], "relaxed_in": "r²SCAN+rVV10", "starting_structure": "a calculated one from the Alexandria database"}, "ground_state": {"method": "r²SCAN+rVV10", "program": "our DFT code", "energy_above_hull_meV_per_atom": 22, "magnetic_order": "none"}, "notes_on_the_results": {"notes": ["Part of Bi 6p lies far down, among the s bands, which pull its lower mark down to −12.6 eV, and can pull its centre too, which comes out at −4.60 eV, so neither is given as a value.", "Part of Sb 5p lies far down, among the s bands, which pull its lower mark down to −12.5 eV, and can pull its centre too, which comes out at −4.53 eV, so neither is given as a value."]}, "run_times": {"this_property": ["Our DFT code, r²SCAN+rVV10 single point with density of states (20 atoms, 72 k-points, 350-point k-mesh for the density of states): 97 s on 16 vCPUs (Intel Xeon)."]}}